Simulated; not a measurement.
{"formula": "Tl3La2UTe6", "space_group": "C2/m", "property": "magnetic ground state among collinear orders", "method": {"name": "r²SCAN+rVV10", "program": "dft", "known_error": "On compounds of Ce, Yb and the actinides in our tests, it told rightly whether a magnet has a net moment or is an antiferromagnet in 29 of 41, and gave moments to 30 of 43 that have no magnetic order. Its competing phases and elements may have used any of our builds. Put on one zero, their energies agreed within 0.13 meV per atom in nine of ten, but about one magnetic run in fifty ended in another state."}, "notes": ["The moments are spins alone, and a site's is that within a sphere whose radius is about 0.4 of its atom's shortest bond.", "The values with spin–orbit coupling rest on a further run, with no atom moved and the spins started along c. All the others leave it out. A small change in an actinide's spin doesn't show that the coupling matters little.", "A partly filled 5f shell has several states in r²SCAN, and a calculation can end in one that is up to 0.1 eV per atom above the lowest, with another gap and another ranking of the magnetic orders.", "The moments on uranium are the spins alone, without the orbital moment, which opposes the spin and is usually as large or larger. The real moments on uranium, and their order, may be quite different, or they may vanish.", "With moments on an open 5f shell, the gap in r²SCAN+rVV10 was typically one to two thirds of HSE06's in our tests, both without spin–orbit coupling, which may narrow them.", "With spin–orbit coupling a gap in r²SCAN+rVV10 is usually too narrow, so it needn't be nearer the real one than the gap without."], "caution": "Some of these results are doubtful; see the notes after them.", "values": {"magnetic_order": "antiferromagnetic", "kind_of_order_is_decided_in_this_method": true, "net_moment_μB_per_formula_unit": 0.0, "site_moments_μB": {"U": [2.76, -2.76]}, "with_spin_orbit": {"sizes_of_spin_moments_μB": {"U": 2.62}}, "without_it_on_the_same_k_points": {"sizes_of_spin_moments_μB": {"U": 2.76}}}, "structure": {"cell": {"a": 7.96, "b": 13.787, "c": 8.483, "beta": 108.22}, "sites": [["Tl", "2a", 0, 0, 0], ["Tl", "4g", 0, 0.3323, 0], ["La", "4h", 0, 0.1665, 0.5], ["U", "2d", 0, 0.5, 0.5], ["Te", "4i", 0.247, 0, 0.7253], ["Te", "8j", 0.2387, 0.3358, 0.7237]], "relaxed_in": "r²SCAN+rVV10", "starting_structure": "a calculated one from the Alexandria database"}, "ground_state": {"method": "r²SCAN+rVV10", "program": "dft", "energy_above_hull_meV_per_atom": 1}, "notes_on_the_results": {"notes": ["By their coarse meshes of k-points, the list's energies can be several meV off.", "Spins are opposed in 2/3 of the U–U pairs at 7.96 Å and in none at 8.48 Å. The spins form alternating (110) layers, 6.6 Å apart. With its spins parallel, the net moment is 3.00 μB per formula unit, which counts the spin outside the spheres too.", "This is the lowest state found from seven collinear starts. The list's distances and energies, per U, are from rougher runs with fewer k-points, on the structure relaxed from parallel spins. With the two compared states relaxed and with the full k-points, this state lies 10.9 meV per U below parallel spins. The list leaves out further states, from +11.9 up.", "The ground state's band edges weren't searched for again with spin–orbit coupling, so its gap with that may be too wide."]}}